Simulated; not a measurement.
{"formula": "Ti2GeC", "space_group": "P6_3/mmc", "property": "Raman spectrum", "method": {"name": "harmonic modes at Γ, from force constants by perturbation theory in r²SCAN", "program": "The DFT code, with our own scripts for the modes and their symmetries", "known_error": "In our tests on 8 metals, half of 23 measured Raman lines were met within 2.1%, but three were 13 to 15% off."}, "notes": ["The lines' areas aren't calculated.", "The k-points can move a metal's low modes far: in our tests a denser mesh raised one by half in one metal, and made a large imaginary one real in another."], "caution": "Some of these results are doubtful; see the notes after them.", "values": {"lines_allowed_by_symmetry": 4, "strongest_line_cm-1": null, "strongest_line_percent_of_area": null, "strongest_line_efficiency_1e-9_per_cm_per_sr": null, "total_efficiency_1e-9_per_cm_per_sr": null, "lines": [{"frequency_cm-1": 97, "symmetry": "E2g", "kinetic_energy_and_motion": "Ge 98%"}, {"frequency_cm-1": 242, "symmetry": "E1g", "kinetic_energy_and_motion": "Ti 100%"}, {"frequency_cm-1": 242, "symmetry": "E2g", "kinetic_energy_and_motion": "Ti 98%"}, {"frequency_cm-1": 354, "symmetry": "A1g", "kinetic_energy_and_motion": "Ti 100%"}], "optical_modes_by_where_symmetry_allows_them": {"Raman": "A1g + E1g + 2E2g", "infrared": "2A2u + 2E1u", "neither Raman nor infrared": "2B1g + 2B2u + 2E2u"}}, "structure": {"cell": {"a": 3.084, "c": 12.912}, "sites": [["Ti", "4f", "1/3", "2/3", 0.5893], ["Ge", "2c", "1/3", "2/3", 0.25], ["C", "2a", 0, 0, 0]], "relaxed_in": "r²SCAN", "starting_structure": "a calculated one from the Materials Project"}, "ground_state": {"method": "r²SCAN", "program": "dft", "energy_above_hull_meV_per_atom": 0, "magnetic_order": "none"}, "notes_on_the_results": {"notes": ["In r²SCAN the crystal has no gap, so any laser would be in resonance.", "A separate calculation of its harmonic spectrum, by frozen waves, found no imaginary mode at its own wavevectors."]}, "run_times": {"this_property": ["r²SCAN DFPT Γ-point phonons with their ground state (8 atoms, 1,024 k-points): 3.5 min on 16 vCPUs (AMD EPYC)."]}}